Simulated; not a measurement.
{"formula": "TiV2", "space_group": "P6_3/mmc", "property": "magnetic ground state among collinear orders", "method": {"name": "r²SCAN", "program": "dft", "known_error": "On metals of V to Ni other than oxides and halides in our tests, it told rightly whether a magnet has a net moment or is an antiferromagnet in 82 of 96, made strong magnets' net moments 14% too large on average, and gave moments to 13 of 22 that have no magnetic order. Its competing phases and elements may have used any of our builds. Put on one zero, their energies agreed within 0.13 meV per atom in nine of ten, but about one magnetic run in fifty ended in another state."}, "notes": ["The moments are spins alone, and a site's is that within a sphere whose radius is about 0.4 of its atom's shortest bond.", "A label such as V1 counts that element's sites, in the structure's order.", "Moments that are too large can reverse the polarisation's sign, as they do in iron.", "In our tests r²SCAN made most magnetic metals' net moments too large, a few by over half. A weak moment can be several times too large, and even a large one may not be real."], "caution": "Some of these results are doubtful; see the notes after them.", "values": {"magnetic_order": "ferromagnetic", "kind_of_order_is_decided_in_this_method": true, "net_moment_μB_per_formula_unit": 0.92, "magnetisation_T": 0.24, "site_moments_μB": {"Ti": 0.39, "V1": 1.01, "V2": -0.2}, "spin_polarisation_at_fermi_level_percent": -41, "list_of_orders": [{"order": "parallel spins", "energy_meV_per_magnetic_atom": 0}, {"order": "spins opposed in 2/3 of the V2–V2 pairs at 2.48 Å, all of the V1–V2 pairs at 2.49 Å, 2/3 of the Ti–V2 pairs at 2.85 Å and none of the V1–V1 pairs at 3.93 Å (0.2 μB on Ti and 0.3 to 1.1 μB on V)", "energy_meV_per_magnetic_atom": 17.3}, {"order": "spins opposed in none of the V2–V2 pairs at 2.48 Å, half of the V1–V2 pairs at 2.49 Å, all of the Ti–V2 pairs at 2.85 Å and all of the V1–V1 pairs at 3.93 Å (0.2 μB on only half of the Ti)", "energy_meV_per_magnetic_atom": 62}]}, "structure": {"cell": {"a": 5.122, "c": 7.87}, "sites": [["Ti", "4f", "1/3", "2/3", 0.0638], ["V", "2a", 0, 0, 0], ["V", "6h", 0.8279, 0.6558, 0.25]], "relaxed_in": "r²SCAN", "starting_structure": "a calculated one from the Open Quantum Materials Database"}, "ground_state": {"method": "r²SCAN", "program": "dft", "energy_above_hull_meV_per_atom": 95}, "notes_on_the_results": {"notes": ["By their coarse meshes of k-points, the list's energies can be several meV off.", "The polarisation is averaged over about 0.1 eV, and is negative since it favours the minority spin.", "The crystal lies 95 meV per atom above another structure of this formula, one from Alexandria in space group I4/mmm.", "This is the lowest state found from 51 collinear starts. The list's distances and energies, per magnetic atom, are from rougher runs with fewer k-points, on the structure relaxed from parallel spins. With the two compared states relaxed and with the full k-points, the best other state lies 14.6 meV per magnetic atom higher. The list leaves out further states, from +62 up. The atoms that count as magnetic here are 1/4 of the V."]}}